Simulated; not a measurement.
{"formula": "TiNb5", "space_group": "C2/m", "property": "optical response and colour of a metal", "method": {"name": "r²SCAN", "program": "dft", "known_error": "In our tests on 21 metals, its reflectance near 633 nm missed the measured one by 4 percentage points in the median, but by 19 to 28 in copper, TiN and AuAl₂, and in an earlier test by 38 in VN."}, "notes": ["The spectrum is that of independent particles, without local fields or spin–orbit coupling. The free electrons' damping isn't calculated, but taken as 0.1 eV. The transitions between bands are smeared by 0.1 eV, and their lifetimes, which would smooth peaks and dips, are left out.", "A reflectance is a flat surface's at normal incidence, and the colour is that of its mirror reflection in daylight. They and ε are means over polarisations. The film is free-standing and has that mean ε, and the sunlight is AM1.5G. The sphere is far smaller than the wavelength, and a value for a range is a mean over photon energy.", "The lowest plasmon is taken as the first energy at which ε₁ rises through zero with an ε₂ under 2, or under 5 if that zero is sharp. The strongest peak of energy loss can lie far higher. Over 8 eV ε₁ often grazes zero, so the plasmon can be many eV wide, and another zero could have counted. Its energy hasn't been tested against measurement."], "values": {"unscreened_plasma_energy_of_free_electrons_eV": 5.33, "least_unscreened_plasma_energy_over_polarisations_eV": 4.9, "polarisation_of_plasmon_and_onset": "in the direction in which the crystal conducts best", "lowest_plasmon_eV": 10.48, "interband_onset_eV": null, "reflectance_percent": {"450 nm": 54, "550 nm": 53, "633 nm": 56, "650 nm": 59}, "permittivity_at_633_nm": {"ε1": -4.7, "ε2": 15}, "interband_ε2": {"0.5 eV": 185, "0.75 eV": 80, "1 eV": 35, "1.25 eV": 23, "1.5 eV": 17, "2 eV": 15, "3 eV": 18, "5 eV": 16}, "plasmonic_quality_−ε1/ε2_at_633_nm": 0.31, "colour_CIELAB": {"L*": 78, "a*": 2, "b*": 0, "C*": 2}, "sunlight_absorbed_by_an_opaque_piece_percent": 30, "daylight_through_a_10_nm_film_percent": 25, "width_of_hyperbolic_range_eV": 0.0, "absorption_of_a_small_sphere_in_water_um2_per_um3": {"400 to 700 nm": 14, "700 to 1350 nm": 3.5}, "mean_interband_ε2_from_800_to_2500_nm": 55}, "structure": {"cell": {"a": 9.868, "b": 4.631, "c": 5.791, "beta": 125.93}, "sites": [["Ti", "2a", 0, 0, 0], ["Nb", "2c", 0, 0, 0.5], ["Nb", "4i", 0.3282, 0, 0.003], ["Nb", "4i", 0.3374, 0, 0.5151]], "relaxed_in": "r²SCAN", "starting_structure": "a calculated one from the Alexandria database"}, "ground_state": {"method": "r²SCAN", "program": "dft", "energy_above_hull_meV_per_atom": 15, "magnetic_order": "none"}, "notes_on_the_results": {"notes": ["The free electrons' plasma energy is 5.33 eV (5.8 along c, 5.3 perpendicular to the bc plane and 4.9 along b). The plasmon is given for light polarised in the direction in which the crystal conducts best. That polarisation's ε₁ first rises through zero at 3.37 eV, but with an ε₂ of 15 that is too damped to count as a plasmon. The lowest zero that is sharp, or has little loss, is the plasmon at 10.48 eV.", "Up to 8 eV, the mean ε₂ of the transitions between bands has local peaks of 19 at 2.6 eV and 22 at 4.6 eV. For light polarised in the direction in which the crystal conducts best, the ε₂ of the transitions between bands is already over 1 at 0.3 eV, the lowest energy that is looked at, so no onset is given. A clear window, in which it stays under 1 just above the plasmon, is looked for only where the plasmon lies under 5 eV.", "At 633 nm, depending on the polarisation, the reflectance runs from 55 to 59%, a contrast of 4 points.", "The absorption of a small sphere of it in water has no strong, clear peak between 0.5 and 5 eV. The sphere's plasmon needs ε₁ near −3.5 and a small ε₂.", "From 2.20 eV to 2.66 eV, ε₁ is negative for one polarisation and positive for another, and that is the widest of several such stretches. But to count as hyperbolic it has to be larger in size than ε₂ in both, and no such range is 0.05 eV wide. Within that stretch it comes nearest at 2.40 eV, where ε is −2.0 + 17i at 12° from c and 1.3 + 20i along b."]}, "run_times": {"this_property": ["r²SCAN single point with independent-particle optics (6 atoms, 576 k-points, 62 empty bands): 23 min on 4 vCPUs (AMD EPYC)."]}}